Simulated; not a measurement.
{"formula": "Li2In2SiSe6", "space_group": "Cc", "property": "an insulator's quasiparticle gap, with spin–orbit coupling", "method": {"name": "G₀W₀ with spin–orbit coupling, starting from the crystal as relaxed in r²SCAN+rVV10", "program": "dft", "run_in": "G₀W₀ with spin–orbit coupling", "as_run": ["G₀W₀ from r²SCAN, by the DFT code, on the structure that r²SCAN+rVV10 relaxed in the DFT code, with the screening's full dependence on frequency and without phonons. Each band edge is then moved as spin–orbit coupling moves it in r²SCAN."], "by_quantity": ["band gap, least direct gap: G₀W₀ from r²SCAN, plus r²SCAN's shift by spin–orbit coupling"], "in_general": "One step of many-body perturbation theory corrects the band edges, usually r²SCAN's. With elements beyond Ni, each then moves as spin–orbit coupling moves it in r²SCAN. Excitons and phonons are left out. On 23 heavy-atom crystals it missed measured gaps by 0.2 eV on average and 0.9 at worst, mostly too wide. Beyond those, CsF's was 0.8 too narrow. Copper's filled d levels make gaps about 1 eV too narrow, probably partly because our basis is incomplete. The DFT code calculates the quasiparticle levels, and r²SCAN's with and without the coupling. Our own scripts extrapolate the first in plane waves and k-points, interpolate them onto the crystal's denser bands, and add the coupling's effect.", "caveats": ["Those differ slightly, which adds to the error of any difference between the runs, and can by itself fail a check.", "No parameter was fitted to measurement, but r²SCAN is G₀W₀'s usual start here because it came nearest to measured gaps in tests, which may have included this crystal."]}, "notes": ["G₀W₀ from r²SCAN, by the DFT code, on the structure that r²SCAN+rVV10 relaxed in the DFT code, with the screening's full dependence on frequency and without phonons. Each band edge is then moved as spin–orbit coupling moves it in r²SCAN."], "structure": {"cell": {"a": 12.67, "b": 7.368, "c": 12.614, "beta": 109.92}, "sites": [["Li", "4a", 0, 0.1016, 0], ["Li", "4a", 0.2102, 0.3007, 0.6654], ["In", "4a", 0.0222, 0.4035, 0.3127], ["In", "4a", 0.3441, 0.0674, 0.0095], ["Si", "4a", 0.2749, 0.2328, 0.2516], ["Se", "4a", 0.0178, 0.2544, 0.4978], ["Se", "4a", 0.1979, 0.2638, 0.0627], ["Se", "4a", 0.2044, 0.0191, 0.8029], ["Se", "4a", 0.2305, 0.4795, 0.335], ["Se", "4a", 0.3959, 0.2364, 0.6222], ["Se", "4a", 0.4635, 0.2485, 0.3021]], "relaxed_in": "r²SCAN+rVV10", "starting_structure": "a measured one from the Crystallography Open Database"}, "values": {"band_gap_by_G₀W₀_plus_r²SCAN's_shift_by_spin–orbit_coupling_in_eV": 2.97, "least_direct_gap_by_G₀W₀_plus_r²SCAN's_shift_by_spin–orbit_coupling_in_eV": 2.97, "excess_of_the_least_direct_gap_over_the_band_gap_by_G₀W₀_plus_r²SCAN's_shift_by_spin–orbit_coupling_in_eV": 0}, "notes_on_the_results": {"notes": ["Band gap in G₀W₀, with spin–orbit coupling: 2.97 eV, direct, at Γ. Without the coupling the band gap is 3.01 eV. The steps and the error that follow are of that gap.", "In r²SCAN without rVV10, G₀W₀'s two edge states lie 1.98 eV apart. With bare exact exchange in place of r²SCAN's exchange and correlation they would lie 8.0 eV apart, so screening takes back 4.9 eV. The quasiparticles' weights Z are 0.77 at the top and 0.80 at the bottom.", "Convergence: 15 k-points, with the screening and the empty bands cut off at 100 eV, give an unconverged 2.85 eV. Extrapolating the mesh, from 4 and 15 points, changes that by +0.04 eV. Extrapolating the basis, by runs with harder PAW files and cutoffs of up to 260 eV on a coarser mesh, and by a remainder that is fitted to higher cutoffs in small cells, changes it by +0.12 eV. The numerical error is about ±0.06 eV, mostly from the basis."], "on_the_method": {"caveats": ["The numerical error is about ±0.06 eV, mostly from the basis."], "uncertainty_of_the_calculation": {"band gap": "0.06 eV"}}}, "run_times": {"this_calculation": ["G₀W₀@r²SCAN quasiparticle energies with their ground state (22 atoms, 4 k-points, 1,389 bands, 100 eV screening cutoff): 14 s on 16 vCPUs (AMD EPYC).", "G₀W₀@r²SCAN quasiparticle energies with their ground state (22 atoms, 15 k-points, 1,389 bands, 100 eV screening cutoff): 2.8 min on 60 vCPUs (Intel Xeon).", "G₀W₀@r²SCAN quasiparticle energies with their ground state (22 atoms, 3 k-points, 1,389 bands, 100 eV screening cutoff): 65 s on 4 vCPUs (AMD EPYC).", "G₀W₀@r²SCAN quasiparticle energies with their ground state, 2 runs (22 atoms, 3 k-points): 3.8 min (1,500 bands, 105 eV screening cutoff) and 26 min (2,812 bands, 165 eV screening cutoff) on 16 vCPUs.", "G₀W₀@r²SCAN quasiparticle energies with their ground state (22 atoms, 3 k-points, 5,418 bands, 260 eV screening cutoff): 99 min on 60 vCPUs (Intel Xeon).", "r²SCAN+rVV10 single point with band energies (22 atoms, 24 k-points, bands at 6 k-points): 17 s on 16 vCPUs (AMD EPYC).", "r²SCAN+rVV10 single point with band energies (22 atoms, 24 k-points, bands at 1 k-point): 1.8 min on 4 vCPUs (Intel Xeon).", "r²SCAN single point (22 atoms, 24 k-points): 23 s on 4 vCPUs (AMD EPYC).", "r²SCAN single point (22 atoms, 75 k-points): 15 s on 16 vCPUs (AMD EPYC).", "r²SCAN single point with band energies (22 atoms, 24 k-points, bands at 54 k-points): 36 s on 16 vCPUs (Intel Xeon).", "r²SCAN single point with band energies, 2 runs (22 atoms, 24 k-points): 18 s (bands at 1 k-point) and 22 s (bands at 5 k-points) on 4 vCPUs (AMD EPYC).", "r²SCAN+SOC single point with band energies (22 atoms, 24 k-points, with a search for the band edges over many further k-points): 43 s on 16 vCPUs (AMD EPYC).", "Together these used 111 vCPU-hours."]}}